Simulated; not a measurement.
{"formula": "Ru", "space_group": "P6_3/mmc", "property": "a first look at the mean thermal expansion and, from orthorhombic up, each axis's", "method": {"name": "quasi-harmonic phonons in a learned potential, starting from the crystal as relaxed in r²SCAN", "program": "the learned potential PET-MAD", "settings": {"potential": "PET-MAD"}, "run_in": "PET-MAD", "by_quantity": ["bulk modulus: PET-MAD, Reuss's bound at 300 K, on a structure that the potential relaxed and DFT didn't", "Grüneisen parameter: PET-MAD, quasi-harmonic to first order, on a structure that the potential relaxed and DFT didn't, at 300 K", "heat capacity: PET-MAD, quasi-harmonic to first order, at constant pressure, on a structure that the potential relaxed and DFT didn't, at 300 K", "linear thermal expansion: PET-MAD, quasi-harmonic to first order, on a structure that the potential relaxed and DFT didn't, at 300 K; a mean over directions", "mean linear thermal expansion: PET-MAD, quasi-harmonic to first order, on a structure that the potential relaxed and DFT didn't; a mean over directions"], "in_general": "The potential, not DFT, relaxes the crystal, whose phonons are calculated with it pulled and pushed. Grüneisen's relation gives the expansion, at the volume of 0 K. A potential's phonons can change erratically with strain. Which axis expands most is often wrong. The potential gives the forces and stresses. Our own scripts relax the crystal and take its compliance and force constants by finite differences, phonopy interpolates those, and the scripts sum over the modes.", "caveats": ["This first-order formula was chosen here over the full quasi-harmonic one because it matched measured expansions better, and this crystal may have been among those compared."]}, "notes": ["Thermal expansion, quasi-harmonic to first order, in the learned potential PET-MAD, which learned r²SCAN. The potential itself relaxed the crystal, to 13.51 Å³ per atom, and every value here is for that structure, which DFT didn't relax. The phonons are on a dense mesh, with the crystal pulled and pushed a little. The axes are those of its cell in P6_3/mmc, with a = 2.70 and c = 4.27 Å. The values along them are very unsure: the length of our pulls alone can part two equivalent directions by 10 × 10⁻⁶/K, as it did when hcp Zr was treated as orthorhombic. It leaves out electrons, spins, defects, melting and other changes of phase, and any anharmonicity beyond the modes' shift with strain."], "values": {"mean_linear_thermal_expansion_at_300_K_by_a_learned_potential_in_10⁻⁶/K": 8.0, "mean_linear_thermal_expansion_from_300_to_1000_K_by_a_learned_potential_in_10⁻⁶/K": 8.4, "mean_Grüneisen_parameter_at_300_K_by_a_learned_potential": 2.18, "thermal_pressure_coefficient_at_300_K_by_a_learned_potential_in_MPa/K": 6.23, "Reuss_bulk_modulus_at_300_K_by_a_learned_potential_in_GPa": "255.1 (and 263.0 at 0 K without vibrations)", "heat_capacity_at_constant_pressure_at_300_K_by_a_learned_potential_in_J/(K·mol_of_atoms)": 23.7, "thermal_expansion_along_a_at_300_K_by_a_learned_potential_in_10⁻⁶/K": 7.0, "thermal_expansion_along_b_at_300_K_by_a_learned_potential_in_10⁻⁶/K": 7.0, "thermal_expansion_along_c_at_300_K_by_a_learned_potential_in_10⁻⁶/K": 9.9}, "structure": {"cell": {"a": 2.704, "c": 4.261}, "sites": [["Ru", "2c", "1/3", "2/3", 0.25]], "relaxed_in": "r²SCAN", "starting_structure": "a measured one from the Crystallography Open Database"}, "notes_on_the_results": {"notes": ["At 300 K the mean linear coefficient is 8.0 × 10⁻⁶/K: 7.0 across c and 9.9 along c. The mean coefficient is 4.9 at 100 K, 7.4 at 200 K, 8.2 at 400 K, 8.3 at 500 K, 8.4 at 700 K, 8.5 at 1000 K and 8.5 at 1300 K, and averages 8.4 from 300 to 1000 K. The modes and the stiffness are kept as at 0 K, so a real crystal's coefficient usually rises further when hot.", "At 300 K the coefficient is the mean Grüneisen parameter, 2.18, times the heat capacity, 2.86 J/(K cm³), over three times the bulk modulus, 259.8 GPa by Reuss's bound, all at the volume that zero-point motion gives at 0 K. The first two multiply to the thermal pressure coefficient, by which the pressure rises at fixed volume: 6.23 MPa/K.", "The lowest third of the modes, at 133 cm⁻¹ on average, have a Grüneisen parameter of 1.97, and add 2.5 × 10⁻⁶/K to the mean coefficient. For the middle third (186 cm⁻¹) those are 2.17 and 2.7, and for the highest (225 cm⁻¹) 2.41 and 2.9.", "If the cell were held, the thermal pressure would grow by 5.74 across c and 7.36 along c, in MPa/K. The compliances that turn that into strain, at the volume of 0 K, are S₁₁ + S₁₂ = 1.79, S₁₃ = −0.44 and S₃₃ = 2.03 per TPa.", "Zero-point motion changes the static crystal's volume by +0.34%, and warming to 300 K by a further +0.48%. That takes the bulk modulus from the static crystal's 263.0 GPa to 255.1. The heat capacity at 300 K is 23.4 J/(K·mol of atoms) at constant volume, and 23.7 at constant pressure."], "on_the_method": {"caveats": ["The phonons are on a dense mesh, with the crystal pulled and pushed a little. The axes are those of its cell in P6_3/mmc, with a = 2.70 and c = 4.27 Å. The values along them are very unsure: the length of our pulls alone can part two equivalent directions by 10 × 10⁻⁶/K, as it did when hcp Zr was treated as orthorhombic. It leaves out electrons, spins, defects, melting and other changes of phase, and any anharmonicity beyond the modes' shift with strain."]}}, "run_times": {"this_calculation": ["The learned potential PET-MAD, relaxation (2 atoms): 12 s on 4 vCPUs (AMD EPYC).", "The learned potential PET-MAD, relaxation, and quasi-harmonic phonons in supercells (2-atom unit cell): 41 s on 4 vCPUs (AMD EPYC).", "Together these used 3.5 vCPU-minutes."]}}